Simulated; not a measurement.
{"formula": "ZnSiP2", "space_group": "I-42d", "property": "phonon spectrum", "method": {"name": "harmonic phonons by finite displacements in r²SCAN", "program": "The DFT code for the forces and phonopy 4.13 for the interpolation, with our own scripts for the force constants and sums", "known_error": "In our tests of r²SCAN on insulators without moments, the highest optical frequency at Γ, without any longitudinal shift, was typically 1.3% from the measured one (91 crystals) and the entropy at 298 K 1.2% (62), with nine in ten within about 6 and 4%, but one soft polar mode was 30% too low."}, "notes": ["The force constants are from frozen waves at 4 distinct wavevectors, on a superlattice that is at least 10 Å across.", "The LO–TO splitting is from Born charges and ε∞ found by perturbation theory with r²SCAN.", "The optical frequencies at Γ are without the shift of the longitudinal modes.", "The sums over the modes are given whether or not the crystal survives to each temperature, and leave out anharmonicity and thermal expansion.", "An instability between the calculated wavevectors could be missed, as could a weak one to a uniform strain.", "The Debye temperature is that of a Debye spectrum with the same mean frequency, and can lie far from the usual one, which rests on the sound waves.", "The dispersion's lines are in the reciprocal axes of the conventional cell, and run from Γ up to the wave that doubles the primitive cell. A point with * is interpolated, which is least sure for the lowest branches, and can make a real mode imaginary. At ζ = 0 the longitudinal modes have their shift for that direction.", "Wavevectors q are in the reciprocal axes of the conventional cell.", "The remaining notes are on the crystal's structure and ground state.", "The gap in r²SCAN is typically 20 to 30% too narrow, by our tests."], "values": {"has_imaginary_modes": false, "highest_frequency_cm-1": 511, "optical_frequencies_at_gamma_cm-1": [109, 109, 135, 151, 189, 189, 262, 262, 326, 326, 327, 334, 337, 347, 387, 457, 457, 464, 487, 487, 487], "highest_longitudinal_frequency_at_gamma_cm-1": 511, "frequencies_at_zone_boundary_cm-1": {"q = (1/2, 1/2, 0)": [88, 88, 95, 95, 112, 112, 171, 171, 229, 229, 284, 284, 323, 323, 336, 336, 381, 381, 473, 473, 478, 478, 489, 489], "q = (0, 0, 1)": [92, 92, 105, 105, 114, 114, 160, 160, 224, 224, 275, 275, 320, 320, 338, 338, 377, 377, 476, 476, 489, 489, 493, 493], "q = (1/2, 0, 1/2)": [96, 102, 110, 124, 125, 144, 173, 181, 207, 225, 264, 276, 307, 328, 340, 347, 357, 373, 451, 468, 480, 482, 495, 500]}, "dispersion_cm-1": {"(ζ, 0, 0)": {"ζ = 0": [0, 0, 0, 109, 109, 135, 151, 189, 191, 262, 264, 326, 327, 330, 334, 337, 347, 387, 457, 459, 464, 487, 487, 511], "ζ = 1/4*": [62, 68, 94, 112, 115, 135, 150, 186, 188, 254, 261, 312, 314, 337, 338, 343, 347, 376, 458, 462, 466, 480, 494, 509], "ζ = 1/2*": [92, 105, 109, 116, 139, 152, 159, 180, 197, 240, 258, 280, 305, 329, 337, 347, 357, 374, 455, 464, 480, 482, 493, 502], "ζ = 3/4*": [96, 104, 108, 115, 121, 127, 165, 169, 227, 228, 263, 271, 312, 320, 338, 341, 370, 378, 472, 475, 481, 486, 490, 495], "ζ = 1": [92, 92, 105, 105, 114, 114, 160, 160, 224, 224, 275, 275, 320, 320, 338, 338, 377, 377, 476, 476, 489, 489, 493, 493]}, "(ζ, ζ, 0)": {"ζ = 0": [0, 0, 0, 109, 109, 135, 151, 189, 191, 262, 264, 326, 327, 330, 334, 337, 347, 387, 457, 459, 464, 487, 487, 511], "ζ = 1/8*": [41, 48, 72, 109, 115, 134, 150, 186, 191, 256, 264, 316, 325, 329, 339, 341, 349, 381, 460, 461, 463, 484, 488, 510], "ζ = 1/4*": [74, 88, 101, 110, 130, 133, 149, 173, 191, 248, 267, 302, 321, 323, 344, 344, 355, 378, 458, 463, 470, 482, 489, 505], "ζ = 3/8*": [92, 93, 101, 103, 113, 124, 156, 184, 199, 244, 276, 291, 318, 322, 338, 343, 368, 383, 463, 469, 475, 485, 490, 493], "ζ = 1/2": [88, 88, 95, 95, 112, 112, 171, 171, 229, 229, 284, 284, 323, 323, 336, 336, 381, 381, 473, 473, 478, 478, 489, 489]}, "(0, 0, ζ)": {"ζ = 0": [0, 0, 0, 109, 109, 135, 151, 189, 189, 262, 262, 326, 326, 327, 334, 337, 359, 387, 457, 457, 464, 487, 487, 510], "ζ = 1/4*": [30, 30, 52, 110, 110, 133, 151, 184, 184, 265, 265, 322, 325, 325, 330, 339, 360, 388, 460, 460, 467, 487, 487, 509], "ζ = 1/2*": [59, 59, 95, 109, 109, 126, 157, 174, 174, 271, 271, 298, 323, 323, 331, 341, 362, 389, 466, 466, 475, 488, 488, 505], "ζ = 3/4*": [82, 82, 106, 106, 112, 118, 164, 164, 184, 264, 274, 274, 321, 321, 334, 341, 368, 385, 473, 473, 484, 489, 489, 500], "ζ = 1": [92, 92, 105, 105, 114, 114, 160, 160, 224, 224, 275, 275, 320, 320, 338, 338, 377, 377, 476, 476, 489, 489, 493, 493]}}, "density_of_states": {"bin_width_cm-1": 40, "percent_of_modes": [0, 2, 16, 8, 9, 3, 9, 6, 15, 7, 0, 12, 13]}, "mean_frequency_cm-1": 288, "mean_frequency_by_element_cm-1": {"Zn": 156, "Si": 359, "P": 320}, "debye_temperature_of_the_mean_frequency_K": 553, "widest_gap_cm-1": 62, "branch_groups": [{"branches": 18, "range_cm-1": [0, 389], "kinetic_energy_percent": {"P": 52, "Zn": 33, "Si": 15}}, {"branches": 6, "range_cm-1": [451, 511], "kinetic_energy_percent": {"Si": 56, "P": 44}}], "zero_point_energy_meV_per_atom": 53.6, "vibrational_free_energy_meV_per_atom": {"50 K": 53, "100 K": 52, "200 K": 41, "298 K": 21, "600 K": -77, "1000 K": -265}, "vibrational_entropy_J_per_K_mol_atoms": {"50 K": 1.5, "100 K": 5.9, "200 K": 15.1, "298 K": 22.8, "600 K": 38.6, "1000 K": 50.9}, "isochoric_heat_capacity_J_per_K_mol_atoms": {"50 K": 3.7, "100 K": 9.4, "200 K": 17.3, "298 K": 20.8, "600 K": 23.8, "1000 K": 24.5}, "isochoric_specific_heat_at_298_K_J_per_g_K": 0.535, "mean_on_site_force_constant_N_per_m": {"Zn": 119, "Si": 247, "P": 212}, "rms_displacement_along_one_axis_at_298_K_Å": {"Zn": 0.091, "Si": 0.075, "P": 0.077}, "rms_displacement_along_one_axis_at_0_K_Å": {"Zn": 0.045, "Si": 0.047, "P": 0.047}, "rms_displacement_by_axis_at_298_K_Å": {"Zn": {"c": 0.093, "perpendicular to c": 0.09}, "Si": {"c": 0.074, "perpendicular to c": 0.076}, "P": {"c": 0.077, "perpendicular to c": 0.076}}}, "measured": ["Measured: Debye temperature 445 K (chalcopyrite, calorimetric, 0 K value, low-temperature specific heat).", "Measured: Debye temperature 445.2 K (calorimetric, extrapolated to 0 K).", "Measured: highest zone-centre phonon 494 cm⁻¹ (optical phonon spectroscopy).", "Measured: standard entropy 83.6 J/(mol K) (298 K, integrated from measured Cp, low-temperature calorimetry).", "Measured: standard entropy 83.6 J/(mol K), or 20.9 J/(K·mol of atoms) (298 K, integrated from measured Cp, low-temperature calorimetry)."], "structure": {"cell": {"a": 5.378, "c": 10.466}, "sites": [["Zn", "4a", 0, 0, 0], ["Si", "4b", 0, 0, 0.5], ["P", "8d", 0.2668, 0.25, 0.125]], "relaxed_in": "r²SCAN", "starting_structure": "a calculated one from the Open Quantum Materials Database"}, "ground_state": {"method": "r²SCAN", "program": "dft", "energy_above_hull_meV_per_atom": 0, "magnetic_order": "none"}, "notes_on_the_results": {"notes": ["The zone's boundary is listed only where a wave doubles the cell. The softest mode there has 72% of its kinetic energy on Zn and 24% on P. Zn moves furthest."]}, "run_times": {"this_property": ["r²SCAN single point, 9 runs (8 atoms, 128 k-points): 9 to 17 s each on 4 vCPUs (AMD EPYC), summing to 2.1 min.", "r²SCAN single point, 23 runs (16 atoms, 64 k-points): 7 to 12 s each on 16 vCPUs (AMD EPYC), summing to 3.6 min.", "r²SCAN DFPT permittivity and Born charges with their ground state (8 atoms, 5×5×5 k-mesh, further k-points of its own for the field's response): 18 s on 16 vCPUs (AMD EPYC).", "phonopy, phonon spectrum and thermal properties from given force constants (8 atoms): 3 s on 4 vCPUs (AMD EPYC).", "phonopy, phonon density of states from given force constants (8 atoms): 3 s on 4 vCPUs (AMD EPYC).", "phonopy, phonon dispersion from given force constants (8 atoms): 2 s on 4 vCPUs (AMD EPYC).", "Together these used 71 vCPU-minutes."]}}